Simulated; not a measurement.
{"material": "amorphous Sr₀.₉Hf₀.₁O₁.₁ on Si", "family": "amorphous insulators on silicon, germanium and other cubic channels", "design": {"channel": "Si", "host": "Sr", "guest": "Hf", "share": 0.1, "nitrogen": 0}, "what": "one periodic stack of amorphous Sr₀.₉Hf₀.₁O₁.₁ and Si(001), with two interfaces", "formula": "Hf5Sr47O73Si88", "method": "A stack is periodic, with two abrupt interfaces on Si(001), and has no native oxide, interlayer, hydrogen or fixed charge. The insulator has just enough extra anions to take the electrons of the faces' cut bonds. The insulator was melted and quenched between the faces by the learned potential PET-MAD, with every mass set to 25 u, under restraints that keep the channel whole, its back bonds free of anions, the anions apart and the film unpolarised. Then r²SCAN relaxed it for up to about eight steps at one k-point, with the channel's inner planes held, and lined up the two sides by the potentials at their atoms. The insulator's edges are medians over 6 cells of the glass alone, which PET-MAD quenched and r²SCAN relaxed. They are from PBE0 with 1/ε∞ of exact exchange, in one snapshot of PET-MAD's zero-point and 300 K vibrations. The channel's edges are HSE06's at r²SCAN's lattice, with the valence edge raised as spin–orbit coupling raises r²SCAN's. The code is our DFT code, but for the channel's lattice and spin–orbit shift and the glass's ε∞, which are VASP's.", "check_against_measurements": {"summary": "This method failed its check, against internal photoemission from one group on 12 channels and photoemission from seven groups on silicon. Between channels, a change in the insulator's conduction edge over the channel's valence edge was 0.68 eV off (root mean square), where 0.5 was allowed and predicting no change gives 0.70. A change of insulator was 0.69 eV off for electrons, against 0.64, and 0.87 for holes, against 0.92. Without silica, both were about twice as far off as predicting no change. Against internal photoemission, the conduction edges of insulators other than silica lay 0.5 eV too low on silicon, on average, and 0.5 eV too high on germanium. Barriers for holes were 0.7 eV too high on average, and Al₂O₃'s and HfO₂'s on silicon 0.9 to 2.3 eV too high. Nine of the alloy channels weren't compared, SiGe among them. The channel's gap, which the barrier for electrons subtracts, is unchecked, as are the density, the permittivity and the bonds.", "properties": {}}, "caveats": ["The potential feels no long-range field, and it sets where the ions near the interface end up, and so the interface's dipole. Melting eight pairs again in r²SCAN moved their mean barriers by up to 0.7 eV, and the standard errors leave that out.", "A stack has a gap if r²SCAN gives it over 0.3 eV at its one k-point. The others are averaged in, and the mean is unsound if they are the majority.", "By our own rule, a cell is partly crystallised if its cations' strongest Bragg peak is over half a perfect crystal's. Glassy ones have 0.15 to 0.4 of it, and some lie between.", "The hybrid's gaps of these glasses can miss those of real films by about 2 eV either way. Silica's is 9.9 eV against a measured 8.9 (Afanas'ev and Stesmans, 2000)."], "this_stack": {"electron_barrier_ev": 1.054, "hole_barrier_ev": 2.177, "r2scan_gap_at_one_k_point_ev": 1.186}, "mean_of_all_stacks": {"electron_barrier_ev": 0.832, "hole_barrier_ev": 2.399, "percent_with_a_gap": 80.0}, "partly_crystallised": false, "strongest_bragg_peak_of_the_cations": 0.294, "mean_atom_of_the_channel_faces": {"bonds_to_insulator_anions": 2.0, "bonds_to_insulator_cations": 0.0, "bonds_along_the_face": 0.0, "share_with_under_four_bonds": 0.0}, "largest_force_left_ev_angstrom": 0.195, "quench_ps": 13.8, "structure_from_learned_potential": {"lattice_angstrom": [[10.88, 0.0, 0.0], [0.0, 10.88, 0.0], [0.0, 0.0, 35.365]], "sites_fractional": [["Si", 0.0337, 0.0174, 0.386], ["Si", 0.2286, 0.236, 0.3885], ["Si", 0.9769, 0.4851, 0.3854], ["Si", 0.2676, 0.7741, 0.3848], ["Si", 0.4764, 0.9794, 0.3872], ["Si", 0.7801, 0.2694, 0.3873], ["Si", 0.5237, 0.5315, 0.387], ["Si", 0.7417, 0.7224, 0.381], ["Si", 0.1242, 0.3758, 0.3488], ["Si", 0.372, 0.1261, 0.3487], ["Si", 0.1309, 0.8788, 0.3448], ["Si", 0.3768, 0.6282, 0.3479], ["Si", 0.627, 0.3753, 0.3495], ["Si", 0.8818, 0.1239, 0.3488], ["Si", 0.6258, 0.8756, 0.3485], ["Si", 0.8757, 0.6167, 0.3424], ["Si", 0.0017, 0.251, 0.3085], ["Si", 0.2537, 0.0039, 0.307], ["Si", 0.0018, 0.751, 0.3076], ["Si", 0.2504, 0.5004, 0.3096], ["Si", 0.5006, 0.2502, 0.3099], ["Si", 0.7515, 0.0014, 0.3096], ["Si", 0.5009, 0.7521, 0.3083], ["Si", 0.7461, 0.4948, 0.3067], ["Si", 0.125, 0.125, 0.2692], ["Si", 0.375, 0.375, 0.2692], ["Si", 0.125, 0.625, 0.2692], ["Si", 0.375, 0.875, 0.2692], ["Si", 0.625, 0.125, 0.2692], ["Si", 0.875, 0.375, 0.2692], ["Si", 0.625, 0.625, 0.2692], ["Si", 0.875, 0.875, 0.2692], ["Si", 0.0, 0.0, 0.2307], ["Si", 0.25, 0.25, 0.2307], ["Si", 0.0, 0.5, 0.2307], ["Si", 0.25, 0.75, 0.2307], ["Si", 0.5, 0.0, 0.2307], ["Si", 0.75, 0.25, 0.2307], ["Si", 0.5, 0.5, 0.2307], ["Si", 0.75, 0.75, 0.2307], ["Si", 0.125, 0.375, 0.1923], ["Si", 0.375, 0.125, 0.1923], ["Si", 0.125, 0.875, 0.1923], ["Si", 0.375, 0.625, 0.1923], ["Si", 0.625, 0.375, 0.1923], ["Si", 0.875, 0.125, 0.1923], ["Si", 0.625, 0.875, 0.1923], ["Si", 0.875, 0.625, 0.1923], ["Si", 0.0, 0.25, 0.1538], ["Si", 0.25, 0.0, 0.1538], ["Si", 0.0, 0.75, 0.1538], ["Si", 0.25, 0.5, 0.1538], ["Si", 0.5, 0.25, 0.1538], ["Si", 0.75, 0.0, 0.1538], ["Si", 0.5, 0.75, 0.1538], ["Si", 0.75, 0.5, 0.1538], ["Si", 0.125, 0.125, 0.1154], ["Si", 0.375, 0.375, 0.1154], ["Si", 0.125, 0.625, 0.1154], ["Si", 0.375, 0.875, 0.1154], ["Si", 0.625, 0.125, 0.1154], ["Si", 0.875, 0.375, 0.1154], ["Si", 0.625, 0.625, 0.1154], ["Si", 0.875, 0.875, 0.1154], ["Si", 0.0041, 0.9972, 0.0748], ["Si", 0.25, 0.248, 0.0754], ["Si", 0.0019, 0.5019, 0.0761], ["Si", 0.2482, 0.7494, 0.0759], ["Si", 0.5017, 0.0002, 0.0757], ["Si", 0.7538, 0.2445, 0.0765], ["Si", 0.5022, 0.5014, 0.0779], ["Si", 0.7469, 0.751, 0.0768], ["Si", 0.1323, 0.3821, 0.0365], ["Si", 0.3738, 0.1194, 0.0359], ["Si", 0.1244, 0.8674, 0.0337], ["Si", 0.3823, 0.6289, 0.0393], ["Si", 0.6265, 0.374, 0.0409], ["Si", 0.8802, 0.1224, 0.0354], ["Si", 0.6265, 0.8743, 0.0362], ["Si", 0.8704, 0.6266, 0.0386], ["Si", 0.9876, 0.2777, 0.9994], ["Si", 0.2719, 0.9724, 0.9955], ["Si", 0.972, 0.7578, 0.9965], ["Si", 0.2854, 0.4878, 0.9998], ["Si", 0.4878, 0.2692, 0.0021], ["Si", 0.7675, 0.9776, 0.9964], ["Si", 0.4876, 0.7625, 0.9974], ["Si", 0.7648, 0.481, 0.0015], ["O", 0.3781, 0.5026, 0.7709], ["Sr", 0.5287, 0.0992, 0.6074], ["O", 0.2308, 0.0219, 0.9545], ["O", 0.6461, 0.3443, 0.8864], ["O", 0.8974, 0.0283, 0.8074], ["Sr", 0.7855, 0.6932, 0.9214], ["O", 0.6595, 0.0585, 0.8448], ["Sr", 0.518, 0.4655, 0.9322], ["O", 0.8331, 0.0462, 0.5001], ["O", 0.9795, 0.5472, 0.7071], ["Sr", 0.9868, 0.7081, 0.6031], ["O", 0.0698, 0.3531, 0.7908], ["O", 0.7198, 0.5113, 0.959], ["O", 0.1036, 0.9865, 0.7147], ["Sr", 0.1644, 0.5253, 0.7502], ["Sr", 0.8474, 0.0986, 0.5802], ["Sr", 0.8927, 0.0205, 0.6845], ["O", 0.6801, 0.0551, 0.6556], ["O", 0.1974, 0.7602, 0.6158], ["Sr", 0.3635, 0.4374, 0.6655], ["O", 0.7558, 0.3277, 0.8067], ["O", 0.3924, 0.0981, 0.7274], ["Sr", 0.0467, 0.9905, 0.5047], ["Sr", 0.8868, 0.4282, 0.7582], ["Sr", 0.2825, 0.9267, 0.7605], ["O", 0.4709, 0.4923, 0.4278], ["Hf", 0.5672, 0.2187, 0.8541], ["Sr", 0.018, 0.3703, 0.6663], ["Sr", 0.5821, 0.577, 0.4861], ["O", 0.7767, 0.8098, 0.8546], ["Sr", 0.7443, 0.9698, 0.4424], ["O", 0.2612, 0.5456, 0.9587], ["Sr", 0.7656, 0.2506, 0.9378], ["O", 0.7304, 0.2099, 0.4261], ["Sr", 0.7722, 0.609, 0.6882], ["O", 0.5687, 0.4413, 0.6903], ["O", 0.8544, 0.2381, 0.7199], ["O", 0.2522, 0.4247, 0.5259], ["Sr", 0.8287, 0.7928, 0.7772], ["O", 0.6369, 0.6273, 0.3978], ["O", 0.7585, 0.5657, 0.5638], ["O", 0.0256, 0.4752, 0.5989], ["O", 0.0442, 0.7143, 0.777], ["O", 0.7146, 0.2861, 0.595], ["Sr", 0.2604, 0.5077, 0.4621], ["O", 0.8942, 0.5353, 0.8776], ["Sr", 0.3493, 0.4859, 0.8381], ["Sr", 0.0706, 0.5061, 0.9257], ["Sr", 0.5792, 0.4717, 0.6061], ["O", 0.9936, 0.6911, 0.9563], ["Sr", 0.2822, 0.6124, 0.5603], ["O", 0.5223, 0.0309, 0.4276], ["Sr", 0.5797, 0.4068, 0.7589], ["O", 0.5053, 0.5965, 0.8728], ["Hf", 0.8496, 0.4236, 0.5851], ["O", 0.4181, 0.3103, 0.6068], ["O", 0.9948, 0.7709, 0.4865], ["O", 0.1288, 0.1263, 0.3996], ["O", 0.0478, 0.1554, 0.6282], ["O", 0.4856, 0.8466, 0.773], ["O", 0.2118, 0.333, 0.7021], ["O", 0.2179, 0.0808, 0.8019], ["Sr", 0.7791, 0.8388, 0.5292], ["Sr", 0.4827, 0.0311, 0.9335], ["O", 0.3693, 0.9513, 0.6385], ["O", 0.5362, 0.7676, 0.6746], ["Sr", 0.7061, 0.2781, 0.6679], ["O", 0.4179, 0.6228, 0.6153], ["O", 0.7666, 0.9476, 0.736], ["O", 0.8066, 0.4582, 0.641], ["O", 0.5508, 0.2357, 0.9623], ["Hf", 0.8514, 0.9876, 0.8583], ["Sr", 0.0108, 0.0264, 0.9395], ["Sr", 0.5582, 0.9627, 0.71], ["O", 0.3837, 0.8706, 0.9841], ["Sr", 0.0321, 0.7055, 0.8468], ["O", 0.1968, 0.7362, 0.4239], ["O", 0.019, 0.5606, 0.4231], ["O", 0.0197, 0.246, 0.956], ["Sr", 0.3946, 0.2704, 0.5361], ["O", 0.3765, 0.8696, 0.4002], ["O", 0.5332, 0.7042, 0.9581], ["Sr", 0.5475, 0.8451, 0.8381], ["O", 0.8785, 0.3787, 0.3994], ["O", 0.2216, 0.1006, 0.5409], ["Sr", 0.4328, 0.8548, 0.4753], ["O", 0.9766, 0.9047, 0.5663], ["O", 0.883, 0.1409, 0.8893], ["Sr", 0.2413, 0.1167, 0.6778], ["O", 0.0119, 0.9179, 0.8793], ["Sr", 0.7777, 0.259, 0.4955], ["Sr", 0.2454, 0.0444, 0.8662], ["Sr", 0.0377, 0.1307, 0.7656], ["O", 0.9162, 0.2983, 0.5469], ["O", 0.2863, 0.6965, 0.6964], ["O", 0.1945, 0.592, 0.8753], ["Sr", 0.1664, 0.9803, 0.5965], ["O", 0.8725, 0.3762, 0.9931], ["O", 0.7202, 0.0275, 0.9561], ["O", 0.8817, 0.7888, 0.6579], ["Sr", 0.3411, 0.7151, 0.9126], ["O", 0.4246, 0.1766, 0.8841], ["O", 0.6337, 0.802, 0.4792], ["Sr", 0.7274, 0.121, 0.7756], ["O", 0.8755, 0.8731, 0.9833], ["O", 0.5656, 0.3365, 0.4957], ["O", 0.4845, 0.293, 0.8108], ["Sr", 0.4861, 0.6678, 0.7366], ["O", 0.6638, 0.9594, 0.574], ["O", 1.0, 0.9425, 0.4248], ["O", 0.3838, 0.6596, 0.5005], ["O", 0.2846, 0.2971, 0.4257], ["O", 0.7087, 0.5911, 0.764], ["O", 0.3962, 0.8999, 0.8828], ["Hf", 0.3589, 0.7642, 0.6481], ["Sr", 0.6845, 0.8453, 0.6293], ["Sr", 0.6966, 0.5212, 0.8426], ["O", 0.828, 0.7671, 0.4159], ["Sr", 0.0647, 0.7601, 0.7024], ["O", 0.3881, 0.3788, 0.9904], ["Sr", 0.1242, 0.2957, 0.5679], ["Sr", 0.31, 0.2533, 0.7678], ["Sr", 0.5072, 0.2655, 0.435], ["Sr", 0.9329, 0.3194, 0.8473], ["Hf", 0.0067, 0.7493, 0.4347]]}, "structure_after_r2scan": {"lattice_angstrom": [[10.88, 0.0, 0.0], [0.0, 10.88, 0.0], [0.0, 0.0, 35.365]], "sites_fractional": [["Si", 0.0292, 0.0157, 0.3861], ["Si", 0.2241, 0.2333, 0.3884], ["Si", 0.9758, 0.4841, 0.3851], ["Si", 0.2648, 0.7725, 0.3827], ["Si", 0.4734, 0.98, 0.3856], ["Si", 0.7761, 0.2712, 0.3883], ["Si", 0.5209, 0.5294, 0.387], ["Si", 0.7409, 0.7197, 0.3822], ["Si", 0.1225, 0.3746, 0.3487], ["Si", 0.3699, 0.1273, 0.3482], ["Si", 0.126, 0.8784, 0.3443], ["Si", 0.3754, 0.6257, 0.3473], ["Si", 0.6255, 0.3752, 0.3496], ["Si", 0.8783, 0.1247, 0.3497], ["Si", 0.6265, 0.8749, 0.3489], ["Si", 0.8742, 0.6167, 0.3427], ["Si", 1.0, 0.2496, 0.3087], ["Si", 0.2522, 0.0031, 0.3069], ["Si", 0.9997, 0.7495, 0.3073], ["Si", 0.2492, 0.4986, 0.3091], ["Si", 0.5002, 0.2503, 0.3095], ["Si", 0.7512, 0.0012, 0.3096], ["Si", 0.5008, 0.7514, 0.3084], ["Si", 0.745, 0.4941, 0.3067], ["Si", 0.125, 0.125, 0.2692], ["Si", 0.375, 0.375, 0.2692], ["Si", 0.125, 0.625, 0.2692], ["Si", 0.375, 0.875, 0.2692], ["Si", 0.625, 0.125, 0.2692], ["Si", 0.875, 0.375, 0.2692], ["Si", 0.625, 0.625, 0.2692], ["Si", 0.875, 0.875, 0.2692], ["Si", 0.0, 0.0, 0.2307], ["Si", 0.25, 0.25, 0.2307], ["Si", 0.0, 0.5, 0.2307], ["Si", 0.25, 0.75, 0.2307], ["Si", 0.5, 0.0, 0.2307], ["Si", 0.75, 0.25, 0.2307], ["Si", 0.5, 0.5, 0.2307], ["Si", 0.75, 0.75, 0.2307], ["Si", 0.125, 0.375, 0.1923], ["Si", 0.375, 0.125, 0.1923], ["Si", 0.125, 0.875, 0.1923], ["Si", 0.375, 0.625, 0.1923], ["Si", 0.625, 0.375, 0.1923], ["Si", 0.875, 0.125, 0.1923], ["Si", 0.625, 0.875, 0.1923], ["Si", 0.875, 0.625, 0.1923], ["Si", 0.0, 0.25, 0.1538], ["Si", 0.25, 0.0, 0.1538], ["Si", 0.0, 0.75, 0.1538], ["Si", 0.25, 0.5, 0.1538], ["Si", 0.5, 0.25, 0.1538], ["Si", 0.75, 0.0, 0.1538], ["Si", 0.5, 0.75, 0.1538], ["Si", 0.75, 0.5, 0.1538], ["Si", 0.125, 0.125, 0.1154], ["Si", 0.375, 0.375, 0.1154], ["Si", 0.125, 0.625, 0.1154], ["Si", 0.375, 0.875, 0.1154], ["Si", 0.625, 0.125, 0.1154], ["Si", 0.875, 0.375, 0.1154], ["Si", 0.625, 0.625, 0.1154], ["Si", 0.875, 0.875, 0.1154], ["Si", 0.0016, 0.9996, 0.0752], ["Si", 0.249, 0.2488, 0.0754], ["Si", 0.003, 0.5003, 0.0762], ["Si", 0.2479, 0.7502, 0.0764], ["Si", 0.5003, 0.001, 0.0757], ["Si", 0.7518, 0.2473, 0.0766], ["Si", 0.5007, 0.5034, 0.0779], ["Si", 0.7466, 0.7513, 0.0771], ["Si", 0.1308, 0.38, 0.0356], ["Si", 0.3728, 0.1225, 0.0361], ["Si", 0.1251, 0.8719, 0.0354], ["Si", 0.3786, 0.629, 0.0391], ["Si", 0.6278, 0.3798, 0.0409], ["Si", 0.8762, 0.1247, 0.0357], ["Si", 0.624, 0.8732, 0.0364], ["Si", 0.873, 0.6274, 0.0398], ["Si", 0.9826, 0.2769, 0.9986], ["Si", 0.2674, 0.9773, 0.9959], ["Si", 0.9766, 0.7615, 0.9992], ["Si", 0.2843, 0.4866, 0.999], ["Si", 0.4893, 0.2724, 0.0032], ["Si", 0.7665, 0.9768, 0.9975], ["Si", 0.4815, 0.7649, 0.9975], ["Si", 0.7669, 0.4883, 0.0013], ["O", 0.3375, 0.4974, 0.7722], ["Sr", 0.4842, 0.0952, 0.6094], ["O", 0.2204, 0.0223, 0.955], ["O", 0.6587, 0.3584, 0.8863], ["O", 0.8685, 0.008, 0.8059], ["Sr", 0.8013, 0.7193, 0.9215], ["O", 0.6369, 0.0628, 0.8451], ["Sr", 0.5221, 0.477, 0.9322], ["O", 0.8019, 0.0351, 0.4992], ["O", 0.9329, 0.5463, 0.7109], ["Sr", 0.9476, 0.7045, 0.6028], ["O", 0.0164, 0.3571, 0.7929], ["O", 0.7219, 0.5303, 0.9599], ["O", 0.0627, 0.9847, 0.7176], ["Sr", 0.1244, 0.5198, 0.7516], ["Sr", 0.8089, 0.0954, 0.5875], ["Sr", 0.8514, 0.0186, 0.6875], ["O", 0.6421, 0.0524, 0.6568], ["O", 0.1564, 0.7557, 0.6153], ["Sr", 0.3301, 0.4344, 0.6671], ["O", 0.7055, 0.314, 0.8093], ["O", 0.3657, 0.1136, 0.7256], ["Sr", 0.0156, 0.9848, 0.507], ["Sr", 0.8379, 0.4178, 0.7587], ["Sr", 0.2151, 0.9074, 0.7669], ["O", 0.4662, 0.4897, 0.4276], ["Hf", 0.5705, 0.2379, 0.8528], ["Sr", 0.9776, 0.371, 0.6672], ["Sr", 0.5696, 0.571, 0.4882], ["O", 0.7334, 0.8051, 0.8482], ["Sr", 0.7278, 0.9615, 0.4407], ["O", 0.2571, 0.5429, 0.9579], ["Sr", 0.7619, 0.2453, 0.9386], ["O", 0.7226, 0.2146, 0.4272], ["Sr", 0.7259, 0.605, 0.6886], ["O", 0.5321, 0.4437, 0.6976], ["O", 0.8078, 0.2267, 0.7231], ["O", 0.2171, 0.4194, 0.5261], ["Sr", 0.81, 0.7895, 0.7766], ["O", 0.6336, 0.6257, 0.3976], ["O", 0.7094, 0.5415, 0.5597], ["O", 0.9803, 0.4723, 0.5999], ["O", 0.0432, 0.7308, 0.7751], ["O", 0.6675, 0.2813, 0.598], ["Sr", 0.247, 0.5007, 0.4609], ["O", 0.8861, 0.5551, 0.8777], ["Sr", 0.3283, 0.4919, 0.84], ["Sr", 0.0608, 0.5122, 0.927], ["Sr", 0.5184, 0.4545, 0.5919], ["O", 0.0041, 0.6996, 0.9586], ["Sr", 0.2404, 0.6148, 0.5563], ["O", 0.5125, 0.0303, 0.427], ["Sr", 0.5422, 0.4082, 0.7647], ["O", 0.4846, 0.6056, 0.8723], ["Hf", 0.8045, 0.4146, 0.5872], ["O", 0.3683, 0.2968, 0.607], ["O", 0.0136, 0.7633, 0.4868], ["O", 0.1265, 0.1225, 0.3994], ["O", 0.0008, 0.1498, 0.6322], ["O", 0.4244, 0.841, 0.7714], ["O", 0.1694, 0.3341, 0.7038], ["O", 0.1873, 0.0872, 0.8042], ["Sr", 0.7343, 0.8498, 0.5307], ["Sr", 0.4866, 0.0336, 0.9339], ["O", 0.3254, 0.9428, 0.6411], ["O", 0.4936, 0.7583, 0.6741], ["Sr", 0.6568, 0.2784, 0.67], ["O", 0.3754, 0.6119, 0.6134], ["O", 0.7167, 0.9319, 0.7366], ["O", 0.7693, 0.4515, 0.6434], ["O", 0.5567, 0.2322, 0.9648], ["Hf", 0.8144, 0.9813, 0.8571], ["Sr", 0.9993, 0.0194, 0.9367], ["Sr", 0.5062, 0.9551, 0.7108], ["O", 0.3793, 0.8755, 0.9851], ["Sr", 0.0216, 0.7081, 0.8461], ["O", 0.2003, 0.7374, 0.4232], ["O", 0.0238, 0.5597, 0.4222], ["O", 0.0081, 0.2397, 0.9551], ["Sr", 0.3461, 0.2508, 0.5318], ["O", 0.3738, 0.869, 0.3968], ["O", 0.521, 0.7084, 0.9573], ["Sr", 0.511, 0.8443, 0.8347], ["O", 0.8764, 0.3796, 0.3998], ["O", 0.1778, 0.0963, 0.5435], ["Sr", 0.4073, 0.8386, 0.47], ["O", 0.9333, 0.9025, 0.5684], ["O", 0.8678, 0.1359, 0.8858], ["Sr", 0.2012, 0.1146, 0.6804], ["O", 0.9443, 0.884, 0.8859], ["Sr", 0.7434, 0.2449, 0.4992], ["Sr", 0.2662, 0.0866, 0.8666], ["Sr", 0.0043, 0.1367, 0.7696], ["O", 0.8762, 0.2844, 0.552], ["O", 0.2468, 0.6735, 0.6931], ["O", 0.18, 0.6005, 0.8767], ["Sr", 0.1239, 0.9776, 0.5991], ["O", 0.8718, 0.3809, 0.9915], ["O", 0.7218, 0.0201, 0.9558], ["O", 0.8437, 0.7839, 0.6586], ["Sr", 0.3266, 0.7246, 0.9144], ["O", 0.4414, 0.195, 0.8898], ["O", 0.6108, 0.7961, 0.4777], ["Sr", 0.6931, 0.1075, 0.7743], ["O", 0.8769, 0.8737, 0.9858], ["O", 0.5306, 0.324, 0.4984], ["O", 0.4432, 0.2939, 0.8166], ["Sr", 0.4394, 0.6605, 0.7357], ["O", 0.6212, 0.9595, 0.576], ["O", 0.9944, 0.9405, 0.4249], ["O", 0.3669, 0.6489, 0.5011], ["O", 0.2754, 0.2928, 0.4268], ["O", 0.6775, 0.5889, 0.7712], ["O", 0.3787, 0.913, 0.883], ["Hf", 0.319, 0.7526, 0.6467], ["Sr", 0.645, 0.8445, 0.6315], ["Sr", 0.681, 0.56, 0.8439], ["O", 0.8263, 0.76, 0.418], ["Sr", 0.031, 0.7539, 0.7006], ["O", 0.3908, 0.3812, 0.9895], ["Sr", 0.0874, 0.2967, 0.5702], ["Sr", 0.2826, 0.2523, 0.7682], ["Sr", 0.4966, 0.2625, 0.4346], ["Sr", 0.8894, 0.3326, 0.851], ["Hf", 0.0102, 0.7485, 0.4348]]}, "definitions": "The barrier for holes is the channel's valence edge less the insulator's, and that for electrons is the insulator's conduction edge less the channel's. By our own rule, the glass's valence edge passes over one filled level for every 20 anions, which in oxides usually puts it 0.2 to 0.7 eV under the highest, and with nitrogen can put it further. Its conduction edge passes over up to as many empty levels that are spread over fewer than ten atoms.", "run_times": ["r²SCAN and HSE06 on the channel's crystal in our DFT code (8 atoms): 26 s on 16 vCPUs (Intel Xeon).", "melt, quench and vibrations of the glass with PET-MAD, 6 runs (101 atoms): 1,676 to 2,300 s each on 4 vCPUs (AMD EPYC).", "r²SCAN relaxation of the glass in our DFT code, 6 runs (101 atoms): 177 to 841 s each on 16 vCPUs (AMD EPYC, Intel Xeon).", "levels of the glass in our DFT code, once with HSE06 and twice with dielectric-dependent PBE0, 6 runs (101 atoms): 343 to 784 s each on 16 vCPUs (AMD EPYC).", "melt and quench of the insulator on the channel with PET-MAD, 10 runs (213 atoms): 531 to 1,423 s each on 16 vCPUs (AMD EPYC, Intel Xeon).", "r²SCAN relaxation of the stack in our DFT code, 10 runs (213 atoms): 207 to 408 s each on 16 vCPUs (AMD EPYC, Intel Xeon)."]}